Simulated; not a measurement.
{"formula": "Sr2Zn6Si3", "space_group": "P-62m", "property": "electric field gradients and quadrupole couplings", "method": {"name": "r²SCAN", "program": "dft", "known_error": "In our tests on 74 crystals, 83 quadrupole couplings of various elements lay typically 10% from the measured ones, and within 25% four times in five, though small ones can be far off."}, "notes": ["The gradients are for atoms at rest. Vzz is the tensor's principal value of largest size. A coupling is the size of eQVzz/h, for the isotope's tabulated quadrupole moment Q (Stone, IAEA, INDC(NDS)-0833, 2021). A site's number counts its element's sites in the structure's order."], "caution": "Some of these results are doubtful; see the notes after them.", "structure": {"cell": {"a": 7.616, "c": 4.199}, "sites": [["Sr", "2c", "1/3", "2/3", 0], ["Zn", "3f", 0.1884, 0, 0], ["Zn", "3g", 0.6956, 0, 0.5], ["Si", "3g", 0.3562, 0, 0.5]], "relaxed_in": "r²SCAN", "starting_structure": "a calculated one, made by putting other elements into a structure from the Materials Project or the Crystallography Open Database and relaxing it with the learned potential PET-OMat"}, "values": {"sites": {"Sr": {"Vzz_1e21_V_per_m2": -0.23, "asymmetry": 0.0, "isotope": "87Sr", "quadrupole_coupling_size_MHz": 1.69, "highest_NQR_line_MHz": 0.281}, "Zn1": {"Vzz_1e21_V_per_m2": 4.48, "asymmetry": 0.89, "Vzz_axis": "at right angles to c", "isotope": "67Zn", "quadrupole_coupling_size_MHz": 13.2, "highest_NQR_line_MHz": 3.56}, "Zn2": {"Vzz_1e21_V_per_m2": 4.7, "asymmetry": 0.77, "Vzz_axis": "along c", "isotope": "67Zn", "quadrupole_coupling_size_MHz": 13.9, "highest_NQR_line_MHz": 3.81}, "Si": {"Vzz_1e21_V_per_m2": -1.69, "asymmetry": 0.09}}}, "ground_state": {"method": "r²SCAN", "program": "dft", "energy_above_hull_meV_per_atom": 18, "magnetic_order": "none"}, "notes_on_the_results": {"notes": ["At Sr and Si, a coarser mesh of k-points may change the gradient by up to a quarter, or by 0.04 × 10²¹ V/m² where it is small.", "Where the asymmetry is near 1, Vzz's sign and axis say little."]}, "run_times": {"this_property": ["r²SCAN single point with electric field gradients (11 atoms, 1,215 k-points): 15 s on 16 vCPUs (AMD EPYC).", "r²SCAN single point with electric field gradients (11 atoms, 588 k-points): 29 s on 4 vCPUs (AMD EPYC).", "Together these used 5.9 vCPU-minutes."]}}